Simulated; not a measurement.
{"formula": "Na2MoO4", "space_group": "Fd-3m", "property": "the electronic and static permittivities, Born charges and optical vibrations at Γ", "method": {"name": "the dielectric response, starting from the crystal as relaxed in HSE06", "program": "our DFT code", "run_in": "HSE06", "as_run": ["Our DFT code calculated the response to a field and the vibrations at Γ by perturbation theory in HSE06, for the relaxed crystal. The force constants come from a coarser k-mesh than usual, and are corrected by the change that r²SCAN shows between the two."], "by_quantity": ["birefringence: HSE06, of the electrons alone, at long wavelengths; in size", "refractive index: HSE06, of the electrons alone, at long wavelengths"], "in_general": "Perturbation theory gives the electronic permittivity and, except in most magnets, the Born charges. Where it can't take the ground state's functional, another stands in. Harmonic vibrations give the ions' part. Against measurements, r²SCAN's electronic permittivity was typically 5% off (HSE06's 2%), at worst 31% high or 66% low, and the top frequency 3%. Across 120 crystals, r²SCAN's static permittivity was typically 4% off below 20, and 21% above. Our DFT code gives the electrons' response and force constants. A repeat uses VASP. Our own scripts take slopes where runs give only forces or Berry phases, impose symmetry and sum rules, find the modes, and apply Gonze and Lee's formulas."}, "notes": ["Our DFT code calculated the response to a field and the vibrations at Γ by perturbation theory in HSE06, for the relaxed crystal. The force constants come from a coarser k-mesh than usual, and are corrected by the change that r²SCAN shows between the two."], "values": {"electronic_permittivity": 2.69, "static_permittivity": 6.5, "refractive_index": 1.641, "birefringence": 0, "lowest_optical_vibration_at_Γ_in_cm⁻¹": 115, "highest_vibration_at_Γ_without_the_longitudinal_shift_in_cm⁻¹": 938, "highest_vibration_at_Γ_with_the_longitudinal_shift_in_cm⁻¹": 938}, "structure": {"origin_choice": 2, "cell": {"a": 9.12}, "sites": [["Na", "16c", 0, 0, 0], ["Mo", "8b", 0.375, 0.375, 0.375], ["O", "32e", 0.2635, 0.2635, 0.2635]], "relaxed_in": "HSE06", "starting_structure": "a measured one from the Crystallography Open Database"}, "notes_on_the_results": {"notes": ["Electronic permittivity ε∞, with the ions held: 2.69. Well below the gap and above the vibrations, the mean gives a refractive index of 1.641.", "Born charges in e, as means over directions: Na +1.26 (principal values +0.77, +1.50 and +1.50), Mo +3.53, O −1.51 (principal values −2.76, −0.89 and −0.89).", "Static permittivity, with the ions free and the cell held: 6.49. Of the 3.80 that the ions add to the mean, 1.44 comes from the vibration at 168 cm⁻¹ (kinetic energy 80% Na and 16% Mo), 1.39 from that at 213 cm⁻¹ (94% Na) and 0.55 from that at 849 cm⁻¹ (78% O and 22% Mo). The polar vibrations' mean frequency, weighted by what each adds and taken over inverse squares, is 210 cm⁻¹.", "Optical vibrations at Γ, without the longitudinal shift, in cm⁻¹: 115 (×3), 121 (×3), 168* (×3), 169 (×3), 191 (×2), 213* (×3), 229 (×3), 279, 312 (×2), 313* (×3), 382 (×2), 395 (×3), 828 (×3), 849* (×3), 932, 938. Those marked * are infrared-active. The lowest one's kinetic energy is 68% Mo and 32% O, and the highest one's 100% O. With the field that a long polar wave brings, the polar vibrations reach 937 cm⁻¹ at most, so the highest frequency is still the 938 of one that isn't polar."]}, "run_times": {"this_calculation": ["Our DFT code, HSE06 DFPT Γ-point phonons with their ground state (14 atoms, 3×3×3 k-mesh): 1.7 min on 16 vCPUs (AMD EPYC).", "Our DFT code, r²SCAN DFPT Γ-point phonons with their ground state (14 atoms, 3×3×3 k-mesh): 35 s on 4 vCPUs (AMD EPYC).", "Our DFT code, r²SCAN DFPT Γ-point phonons with their ground state (14 atoms, 4×4×4 k-mesh): 25 s on 16 vCPUs (AMD EPYC).", "Our DFT code, HSE06 single point (14 atoms, 16 k-points): 6 s on 16 vCPUs (AMD EPYC).", "Our DFT code, HSE06 DFPT permittivity and Born charges with their ground state (14 atoms, 16 k-points): 21 s on 16 vCPUs (AMD EPYC).", "Together these used 44 vCPU-minutes."]}}